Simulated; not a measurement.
{"formula": "Ba4PdTi2O10", "space_group": "Cmce", "property": "spin–orbit splittings at the band edges", "method": {"name": "r²SCAN with spin–orbit coupling", "program": "dft", "known_error": "In our tests on 11 semiconductors with no atom heavier than tellurium, r²SCAN's split-off energies were typically 5% under the measured ones (in Carrier and Wei, arXiv:cond-mat/0403409), while its gaps are usually too narrow, and its spin splittings have had only one test against measurement (Sakano et al., arXiv:1205.3005)."}, "notes": ["The bands, and so the gap, were made self-consistent with spin–orbit coupling, with no atom moved.", "The crystal has an inversion, which with time reversal keeps every level twofold, so no band's spins are split.", "Coordinates of k are in the reciprocal axes of the conventional cell.", "The remaining notes are on the crystal's structure and ground state.", "In our tests on compounds of Rh, Ir, Pd, Pt or Au with oxygen or a halogen, the gap in r²SCAN was typically 30 to 50% narrower than HSE06's, which may itself be too wide."], "structure": {"cell": {"a": 5.783, "b": 13.387, "c": 13.096}, "sites": [["Ba", "8f", 0, 0.0313, 0.3599], ["Ba", "8f", 0, 0.2348, 0.1036], ["Pd", "4a", 0, 0, 0], ["Ti", "8f", 0, 0.1356, 0.845], ["O", "8e", 0.25, 0.3768, 0.25], ["O", "8f", 0, 0.0353, 0.1502], ["O", "8f", 0, 0.2312, 0.3539], ["O", "16g", 0.2253, 0.1079, 0.962]], "relaxed_in": "r²SCAN", "starting_structure": "a guess, made by putting other elements into another crystal's structure, and relaxing or resizing it with learned potentials"}, "values": {"r²SCAN_gap_without_the_coupling_eV": 2.31, "r²SCAN_gap_with_the_coupling_eV": 2.32, "valence_top_at": "zone-boundary point k = (0, 1, 0)", "conduction_bottom_at": "zone-boundary point k = (0, 1, 0)", "valence_spin_splitting_meV": 0, "valence_spin_splitting_coefficient_α_eV_Å": 0, "conduction_spin_splitting_meV": 0, "conduction_spin_splitting_coefficient_α_eV_Å": 0}, "ground_state": {"method": "r²SCAN", "program": "dft", "energy_above_hull_meV_per_atom": 0, "magnetic_order": "none"}, "notes_on_the_results": {"notes": ["Without the coupling, neither edge is a threefold level that lies clear of the other bands, so no split-off energy is given."]}, "run_times": {"this_property": ["r²SCAN+SOC single point with band energies (34 atoms, 16 k-points, with a search for the band edges over many further k-points): 32 s on 16 vCPUs (AMD EPYC)."]}}